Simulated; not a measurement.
{"formula": "Ag4Br5Cl2", "space_group": "P-1", "property": "electric field gradients and quadrupole couplings", "method": {"name": "r²SCAN+rVV10", "program": "dft", "known_error": "In our tests on 74 crystals, 83 quadrupole couplings of various elements lay typically 10% from the measured ones, and within 25% four times in five, though small ones can be far off."}, "notes": ["The gradients are for atoms at rest. Vzz is the tensor's principal value of largest size. A coupling is the size of eQVzz/h, for the isotope's tabulated quadrupole moment Q (Stone, IAEA, INDC(NDS)-0833, 2021). A site's number counts its element's sites in the structure's order."], "caution": "Some of these results are doubtful; see the notes after them.", "structure": {"cell": {"a": 4.26, "b": 8.1, "c": 9.197, "alpha": 76.96, "beta": 94.95, "gamma": 76.17}, "sites": [["Ag", "2i", -0.0133, 0.3263, 0.3736], ["Ag", "2i", 0.3879, 0.9936, 0.7927], ["Br", "1a", 0, 0, 0], ["Br", "2i", 0.2122, 0.334, 0.6562], ["Br", "2i", 0.523, 0.6493, 0.8285], ["Cl", "2i", 0.203, 0.0069, 0.3772]], "relaxed_in": "r²SCAN+rVV10", "starting_structure": "a calculated one from the Alexandria database"}, "values": {"sites": {"Ag1": {"Vzz_1e21_V_per_m2": 4.51, "asymmetry": 0.07}, "Ag2": {"Vzz_1e21_V_per_m2": -4.27, "asymmetry": 0.03}, "Br1": {"Vzz_1e21_V_per_m2": 44.6, "asymmetry": 0.48, "isotope": "79Br", "quadrupole_coupling_size_MHz": 333, "highest_NQR_line_MHz": 173}, "Br2": {"Vzz_1e21_V_per_m2": -38.2, "asymmetry": 0.97, "isotope": "79Br", "quadrupole_coupling_size_MHz": 285, "highest_NQR_line_MHz": 164}, "Br3": {"Vzz_1e21_V_per_m2": -17.6, "asymmetry": 0.66, "isotope": "79Br", "quadrupole_coupling_size_MHz": 131, "highest_NQR_line_MHz": 70.2}, "Cl": {"Vzz_1e21_V_per_m2": 13.6, "asymmetry": 0.8, "Vzz_axis": "at 20° to its shortest bond (to Ag)", "isotope": "35Cl", "quadrupole_coupling_size_MHz": 26.9, "highest_NQR_line_MHz": 14.8}}}, "ground_state": {"method": "r²SCAN+rVV10", "program": "dft", "energy_above_hull_meV_per_atom": 75, "magnetic_order": "none"}, "notes_on_the_results": {"notes": ["By Löwdin's projections, Cl's p orbital along the axis of Vzz holds 1.68 electrons, and the two across it 1.89 each on average. These counts move charge from anions to cations, so they compare only between sites with like neighbours, and to about 0.03 electron. In our tests such counts followed large changes of a gradient, but not always those of about 10%.", "At Ag1, Ag2, Br1, Br2 and Br3, a coarser mesh of k-points may change the gradient by up to a quarter, or by 0.04 × 10²¹ V/m² where it is small.", "Where the asymmetry is near 1, Vzz's sign and axis say little.", "The remaining notes are on the crystal's structure and ground state.", "The crystal's relaxation moved far from the starting structure.", "By the formula's charges, there are holes on its Ag or its anions, which r²SCAN+rVV10 may spread too far. So the real crystal may have moments or a gap, as most other salts with such holes do in our calculations."]}, "run_times": {"this_property": ["r²SCAN+rVV10 single point with electric field gradients, 2 runs (11 atoms): 36 s (336 k-points) and 40 s (672 k-points) on 16 vCPUs (Intel Xeon).", "r²SCAN+rVV10 single point (11 atoms, 336 k-points): 62 s on 16 vCPUs (Intel Xeon).", "Together these used 37 vCPU-minutes."]}}